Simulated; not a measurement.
{"defect": "a vacancy of O", "passivant": "H and F", "place": "0.5 Å into the amorphous InGaZnO₄ from interface 2, amorphous InGaZnO₄ over amorphous SiO₂", "stack": "amorphous SiO₂ on amorphous InGaZnO₄ (model 2)", "series": ["the passivants of one O vacancy (at O101, a vacancy of O) in a stack of amorphous SiO₂ on amorphous InGaZnO₄ (model 2), by the passivant"], "model": "The clean cell has 245 atoms and is 11.0 × 11.0 Å in the plane. It repeats 14 Å of amorphous InGaZnO₄ and 13 Å of amorphous SiO₂, with no vacuum. The periodic stack has 14 Å of amorphous InGaZnO₄ and 13 Å of amorphous SiO₂, with two abrupt interfaces and no hydrogen. Both glasses were melted and quenched together, with walls to keep their cations from mixing, on the learned potential NEP89, and then annealed on the learned potential PET-MAD, while a restraint kept the layers from polarising along the normal. This one was chosen from 8 that r²SCAN relaxed, by their energies, gaps, built-in fields and odd coordinations. r²SCAN aged it by keeping whichever of 280 local disturbances lowered it, and relaxed its atoms and its period at a fixed area. It is one model of many possible local structures.", "method": "Plane-wave PAW DFT in our DFT code, with waves that fade out about a cutoff of 510 eV and end at 561, the one k-point (¼, ¼, ¼) and 0.01 eV of Gaussian smearing. The meta-GGA r²SCAN and the screened hybrid HSE06 each relaxed all the atoms, at a fixed lattice. The learned potential PET-MAD, which knows no charge, relaxed 46 starts of the bare defect and 56 with the passivant, and proposed their forms. Rough neutral single points, and then the relaxed states' orbitals, suggested which charges could be stable with the Fermi level between about -0.7 and 4.2 eV on HSE06's scale below. No charge past ±4 was tried, nor past ±2 in a cell that differs from the clean one only by an O atom or an added H. r²SCAN relaxed the likeliest forms, and any that were built by rule, with the charge +2, +1 or 0 when bare and +2 or 0 with the passivant. In each charge that the bare defect or the passivated one held, it also relaxed any new form among the lowest two that another learned potential found from those forms and 32 or more distortions. For the bare and the passivated defect that search had two rounds, whose starts and forms are counted together, repeats included. The second had more and other distortions, and handed up to twice as many forms to r²SCAN. HSE06 relaxed the lowest of them, and further starts. Each charge's lowest state was then solved again with a free spin and a search for lower electronic states. A charge counts only if it stays at the defect, and its periodic images are removed by this study's own solution of Komsa and Pasquarello's model for layered dielectrics. The single points are only of the charges that HSE06 holds. So small a cell can't show a shallow level. A layer's band edges are calculated apart, in the same functional on a k-mesh, and lined up by the potential at its inner atoms. They are the bulk material's, and lack a thin layer's confinement, though a monolayer's are those of the lone sheet. A crystal's have r²SCAN's shift from spin–orbit coupling, which nothing else has, and a glass's lie in the tails of its bands. No energy has vibrations or temperature.", "known_errors": "Against 10 measured activation energies of H₂'s reaction with dangling bonds and of the H's loss, with zero-point terms, HSE06 was 0.35 eV off on average (16% of their size). That missed our marks, but beat predicting no change between like cases. The others' mean misses were: HISS 0.36 eV (17%), r²SCAN 0.39 eV (18%). At the Si and Ge of a channel, its barriers counted from H₂ in the gas were on average 0.33 eV too low (21%), and its energies to free an H atom 0.48 eV too high (18%). Some of the measured barriers count from H₂ dissolved in the oxide, which could move that first error by 0.1 eV (6%) either way. Those are all in Si, SiGe, SiC or SiO₂, and no other material's, passivant's or step's energy was checked. r²SCAN's anharmonic X–H stretches were on average 2.6% from 12 measured ones, some of them on free surfaces. That failed our check, as it did no better between like cases than predicting no change. Against 10 measured levels of dangling bonds at Si and SiC under SiO₂, HSE06 was 0.58 eV off on average (28% of the gap). That failed our check, as it did no better between like cases than predicting no change. On Si its +1/0 levels were on average 0.31 eV too low (28%), and its 0/−1 levels 0.13 eV too high (12%). On SiC those of a C adatom over a second-layer C, which may not be the measured centre, were 2.01 eV too high (62%). Against 46 measured levels of main-group defects in bulk crystals, placed in the middle of such stacks' channels, HSE06 gave a value for 43, and was 0.13 eV off on average (7% of the gap). That missed our marks, but beat predicting no change between like cases. Against 24 measured levels of transition metals placed likewise, HSE06 was 0.18 eV off on average (13% of the gap). That passed our check. Against 9 measured levels in insulators, which are less surely assigned, HSE06 gave a value for 7, and was 0.54 eV off on average (8% of the insulator's calculated gap), mostly too low. That missed our marks, but beat predicting no change between like cases. Against 36 measured valence offsets at insulators, HSE06 was 0.73 eV off on average (36% of their size), mostly too low. That missed our marks, but beat predicting no change between like cases. HSE06's isotropic hyperfine couplings were a median of 22% from 9 measured ones. That missed our marks, but beat predicting no change between like cases. This stack's HSE06 barrier for holes from amorphous InGaZnO₄ into amorphous SiO₂, as a mean over its interfaces, is 0.48 eV (30%) under one laboratory's measurement. A 4×4 k-mesh moved r²SCAN's formation energies of seven defects by up to 0.03 eV (about 1%) in a stack on Si that is 12 Å wide, and a Si vacancy's by 0.18 eV (about 5%) in one of 11 Å. The search for forms had one round unless the method says two, and it can miss a lower one, above all in a glass. After one round, a harder search put some charge over 0.1 eV lower in r²SCAN in 18 of 70 random defects, by 0.55 eV on average (19% of those formation energies) and up to 1.3. After two, a third round did so in 8 of 50 others, by 0.47 eV on average (23% of those formation energies) and up to 1.0. A state with fewer than two unpaired electrons had our DFT code's light search for lower electronic states, and its standard one lowered none of 180 such states. In 139 defects, VASP's r²SCAN levels on the same structures differed by 0.02 eV on average (0.8% of the first layer's HSE06 gap). In 73 cases drawn at random, a wider search from another seed found a passivated form over 0.1 eV lower in r²SCAN for 21, by up to 3.44 eV (74% of its binding energy). In 69 cases, VASP's r²SCAN binding energy on the same structures differed by 0.03 eV on average (0.5%).", "notes": ["Where a charge has rebonded, that goes into its binding and reaction energies too.", "Bare: In HSE06's charge +2 every held start rebonded, so that the defect left the site at which it was made, or spread into the glass. A level to a charge that stayed includes that rearrangement, which needn't be undone when the carrier returns.", "Bare: No vacancy was annealed. An ionic glass can close up around an ionised one, so charge +2 may reach lower forms, which would raise its levels. In two bulk cells of amorphous IGZO, anneals gained 0.5 to 0.9 eV, though much of that may have been the glass's own ageing.", "Bare: A level within about 1 eV of an edge of amorphous InGaZnO₄ may be that of a carrier which the glass traps by itself, beside the defect.", "Bare: At a level outside the gap of amorphous InGaZnO₄, one of the two charges would in time give its carrier to those bands. It stays at the defect here, since this thin cell's gap is wider or its own atoms hold it.", "With the passivant: Other charges were tried only in r²SCAN, which gave none that HSE06 took up. This cell can't show a shallow level.", "Bare: In HSE06's charge +2 the atoms that have moved or rebonded reach nearly or right across the cell, so that form may need its own periodic images. "], "conventions": "Edges, levels and orbitals count from each functional's own valence edge of amorphous InGaZnO₄, where that layer comes nearest to the bare defect. A built-in field makes that edge vary with depth, which moves any energy that changes the charge. A binding energy is what it takes to remove the passivant, and a reaction energy is negative where passivation gives energy off. An energy at an edge or at mid-gap has the Fermi level there in amorphous InGaZnO₄, and each defect in its lowest held charge. Atoms keep their numbers in the clean stack, added ones follow those, and z runs across the layers. Each near atom is at its periodic image nearest the defect, so a bond may cross the cell's edge. An IAO charge is an atom's charge in our DFT code's intrinsic atomic orbitals.", "band_edges_eV": {"HSE06": {"amorphous InGaZnO₄": {"valence": 0.0, "conduction": 2.62}, "amorphous SiO₂": {"valence": -0.73, "conduction": 6.74}}, "HISS": {"amorphous InGaZnO₄": {"valence": 0.0, "conduction": 3.55}, "amorphous SiO₂": {"valence": -0.87, "conduction": 7.67}}, "TASK": {"amorphous InGaZnO₄": {"valence": 0.0, "conduction": 2.47}, "amorphous SiO₂": {"valence": -0.93, "conduction": 7.56}}, "r²SCAN": {"amorphous InGaZnO₄": {"valence": 0.0, "conduction": 1.51}, "amorphous SiO₂": {"valence": -0.71, "conduction": 5.66}}}, "binding_energy_eV": {"against a free H atom and a free F atom": {"with both in charge +2": {"HSE06": 7.39, "HISS": 7.6, "r²SCAN": 7.69}, "at the valence edge": {"HSE06": 7.39, "HISS": 7.6, "r²SCAN": 7.69}, "at mid-gap": {"HSE06": 7.39, "HISS": 7.6, "r²SCAN": 7.69}, "at the conduction edge": {"HSE06": 7.39, "HISS": 7.6, "r²SCAN": 7.69}}}, "reaction_energy_at_mid-gap_eV": {"exchanging atoms with H₂ molecules and F₂ molecules": {"HSE06": -4.35, "HISS": -4.69, "r²SCAN": -4.5}, "from HF": {"r²SCAN": -1.68}}, "effect on the gap of amorphous InGaZnO₄": {"bare, it has the charge +2 across the gap, as a fixed charge or an ionised donor; with the passivant, it has the charge +2 across the gap, as a fixed charge or an ionised donor": ["HSE06", "HISS", "r²SCAN"]}, "lowest_held_charges_as_the_Fermi_level_rises_through_that_gap": {"bare": {"HSE06": ["+2"], "HISS": ["+2"], "TASK": ["+2", "0"], "r²SCAN": ["+2"]}, "passivated": {"HSE06": ["+2"], "HISS": ["+2"], "r²SCAN": ["+2"]}}, "charge_transition_levels_eV": {"bare": {"+2/+1, which are never the lowest together in HSE06": {"HSE06": 4.51, "HISS": 5.05, "TASK": 3.73, "r²SCAN": 3.5}, "+2/0": {"HSE06": 3.15, "HISS": 3.67, "TASK": 2.37, "r²SCAN": 2.31}, "+1/0, which are never the lowest together in HSE06": {"HSE06": 1.79, "HISS": 2.29, "TASK": 1.01, "r²SCAN": 1.12}}, "passivated": "No deep level was found."}, "agreement_of_the_functionals": {"spread_of_the_binding_energy_at_mid-gap": "0.30 eV, or 4% of HSE06's binding energy", "all_give_the_reaction_with_the_elements_one_sign": true, "all_give_one_effect_on_the_gap": true}, "bare_at_mid-gap_in_HSE06": [{"charge": "+2", "net_spin_moment_mu_B": 0, "atoms": [{"atom": "Si161", "bonds_angstrom": {"O201": 1.609, "O137": 1.632, "O100": 1.642, "O223": 1.649}, "bond_angles_degrees": [107.4, 107.6, 108.2, 109.7, 111.0, 112.8], "iao_charge": 1.78, "iao_charge_in_the_clean_stack": 1.76}, {"atom": "In31", "bonds_angstrom": {"O124": 2.099, "O227": 2.11, "O217": 2.124, "O68": 2.124, "O206": 2.361, "O196": 2.446}, "iao_charge": 1.23, "iao_charge_in_the_clean_stack": 1.27}, {"atom": "In39", "bonds_angstrom": {"O236": 2.05, "O70": 2.104, "O84": 2.126, "O231": 2.214, "O68": 2.233}, "iao_charge": 1.23, "iao_charge_in_the_clean_stack": 1.23}, {"atom": "O100", "bonds_angstrom": {"Si161": 1.642, "Si162": 1.645}, "bond_angles_degrees": [148.3], "iao_charge": -0.92, "iao_charge_in_the_clean_stack": -0.93}, {"atom": "Zn53", "bonds_angstrom": {"O135": 1.9, "O227": 2.002, "O73": 2.035, "O139": 2.264}, "bond_angles_degrees": [89.2, 93.7, 99.1, 109.3, 115.0, 141.4], "iao_charge": 1.54, "iao_charge_in_the_clean_stack": 1.53}, {"atom": "O68", "bonds_angstrom": {"Ga2": 1.959, "In31": 2.124, "In39": 2.233}, "bond_angles_degrees": [85.2, 123.4, 141.7], "iao_charge": -0.9, "iao_charge_in_the_clean_stack": -0.94}, {"atom": "Zn59", "bonds_angstrom": {"O71": 1.971, "O119": 1.981, "O86": 2.131, "O131": 2.252}, "bond_angles_degrees": [75.5, 109.1, 110.4, 112.8, 118.2, 126.3], "iao_charge": 1.53, "iao_charge_in_the_clean_stack": 1.53}, {"atom": "O109", "bonds_angstrom": {"Ga3": 1.868, "In25": 2.173, "In38": 2.185}, "bond_angles_degrees": [93.7, 122.1, 136.0], "iao_charge": -0.85, "iao_charge_in_the_clean_stack": -0.9}], "distances_across_the_defect_angstrom": {"In31–In39": 4.12, "Si161–In39": 4.2, "Si161–In31": 4.57}, "new_bonds_angstrom": {"In31–O196": 2.45, "In31–O206": 2.36, "In31–O227": 2.11, "Zn47–O70": 2.18, "Zn53–O139": 2.26, "Zn59–O131": 2.25, "O100–Si161": 1.64}, "broken_bonds_angstrom": {"In31–O100": 3.3, "Zn53–O68": 2.46, "Zn59–O109": 2.63}, "largest_move_of_a_host_atom_angstrom": {"within 5 Å": 2.03, "beyond": 1.37}, "included_correction_for_periodic_images_eV": 0.32}], "passivated_in_HSE06": [{"charge": "+2", "net_spin_moment_mu_B": 0, "atoms": [{"atom": "H246", "bonds_angstrom": {"O219": 0.969}, "iao_charge": 0.39}, {"atom": "F247", "bonds_angstrom": {"Si161": 1.616}, "iao_charge": -0.5}, {"atom": "Si161", "bonds_angstrom": {"O201": 1.591, "F247": 1.616, "O137": 1.624, "O223": 1.639}, "bond_angles_degrees": [99.3, 101.5, 108.0, 108.7, 119.7, 120.0], "iao_charge": 1.84, "iao_charge_in_the_clean_stack": 1.76}, {"atom": "In31", "bonds_angstrom": {"O100": 2.07, "O124": 2.156, "O68": 2.167, "O217": 2.173, "O227": 2.261, "O198": 2.376}, "iao_charge": 1.24, "iao_charge_in_the_clean_stack": 1.27}, {"atom": "In39", "bonds_angstrom": {"O70": 2.051, "O236": 2.06, "O84": 2.145, "O231": 2.238, "O68": 2.254}, "iao_charge": 1.24, "iao_charge_in_the_clean_stack": 1.23}, {"atom": "In25", "bonds_angstrom": {"O73": 2.121, "O109": 2.159, "O119": 2.181, "O239": 2.199, "O110": 2.27}, "iao_charge": 1.26, "iao_charge_in_the_clean_stack": 1.23}, {"atom": "O115", "bonds_angstrom": {"Ga13": 1.896, "In26": 2.118, "In37": 2.182}, "bond_angles_degrees": [99.8, 109.5, 120.3], "iao_charge": -0.79, "iao_charge_in_the_clean_stack": -0.79}, {"atom": "Zn59", "bonds_angstrom": {"O71": 1.976, "O119": 1.984, "O86": 2.11}, "bond_angles_degrees": [111.8, 112.8, 127.3], "iao_charge": 1.53, "iao_charge_in_the_clean_stack": 1.53}], "distances_across_the_defect_angstrom": {"Si161–In39": 3.78, "In31–In39": 3.86, "Si161–In31": 4.12}, "new_bonds_angstrom": {"In31–O227": 2.26, "Si161–F247": 1.62, "O219–H246": 0.97}, "broken_bonds_angstrom": {"In25–O115": 2.73, "Zn59–O109": 2.5}, "largest_move_of_a_host_atom_angstrom": {"within 5 Å": 0.53, "beyond": 0.26}, "included_correction_for_periodic_images_eV": 0.19, "near_atoms_angstrom": {"F247": [0.89, 0.07, -0.58], "Si161": [0.04, -1.02, -1.42], "O223": [-1.5, -0.62, -1.02], "H246": [-1.88, -0.2, 0.94], "In39": [1.76, -0.41, 1.88], "O137": [0.7, -2.38, -0.83], "O219": [-2.46, -0.45, 1.68], "O231": [0.53, 1.25, 2.73], "O70": [0.38, -1.82, 2.45], "O217": [0.49, 3.07, -0.15], "O201": [0.14, -1.05, -3.01], "O68": [2.78, 1.47, 1.17], "O74": [-2.26, 2.36, 0.81], "O100": [1.43, 1.78, -2.55], "In31": [2.41, 2.29, -0.8], "Si148": [-2.83, -0.29, -1.98], "O236": [3.19, -1.43, 0.81], "Zn49": [-1.38, -1.49, 3.17], "Zn41": [-4.0, -1.3, 0.75], "O61": [-3.87, -1.38], "In37": [-3.37, 1.47, 2.37], "O124": [4.06, 1.11, -1.54], "O84": [2.96, 0.26, 3.53], "O198": [1.9, 4.37, -1.82], "O227": [3.49, 3.92, 0.34], "In26": [4.88, -0.21, 3.0], "O73": [3.85, 2.9, 3.49], "O115": [-4.56, 0.77, 4.05], "Ga13": [-3.46, -0.2, 5.25], "O109": [3.26, 1.52, 6.15], "O239": [-4.47, 3.95, 4.63], "In25": [4.9, 2.64, 5.31], "O71": [4.68, -0.72, 6.48], "O110": [4.61, 4.53, 6.53], "O119": [-5.19, 2.28, 7.26], "Zn59": [4.84, 0.66, 7.88], "O86": [3.23, 0.58, 9.24]}}], "hydrogen's_vibrations_in_r²SCAN": {"charge": "+2", "stretches_with_only_that_bond's_atoms_moving_per_cm": [{"bond": "O219–H246", "length_angstrom": 0.974, "with_H": {"harmonic": 3608, "anharmonic_fundamental": 3410}, "with_D": {"harmonic": 2627, "anharmonic_fundamental": 2521}}]}, "higher_forms_with_the_passivant": {"charge +2": {"r²SCAN": [{"eV_higher": 0.14, "net_spin_moment_mu_B": 0, "new_bonds_angstrom": {"In31–O198": 2.26, "In31–O227": 2.26, "In39–F247": 2.24, "O100–Si161": 1.76, "Si161–F247": 1.86, "O219–H246": 0.98}, "broken_bonds_angstrom": {"In31–O100": 2.55}}, {"eV_higher": 0.3, "net_spin_moment_mu_B": 0, "new_bonds_angstrom": {"In31–O227": 2.26, "Zn41–O121": 2.16, "Zn47–O70": 2.25, "Zn49–O238": 2.13, "Zn53–O139": 2.14, "Si161–F247": 1.63, "O219–H246": 0.97}, "broken_bonds_angstrom": {"Zn41–O139": 3.28, "Zn57–O238": 2.97, "Zn59–O109": 2.64}}, {"eV_higher": 0.52, "net_spin_moment_mu_B": 0, "new_bonds_angstrom": {"In26–O236": 2.27, "In31–O198": 2.23, "In31–O227": 2.13, "In35–O69": 2.45, "In39–O137": 2.25, "O100–Si161": 1.62, "Si161–F247": 1.61, "O219–H246": 0.97}, "broken_bonds_angstrom": {"In31–O100": 3.21, "O137–Si161": 3.48}}, {"eV_higher": 1.25, "net_spin_moment_mu_B": 0, "new_bonds_angstrom": {"In31–O227": 2.24, "Zn47–O69": 2.25, "Zn47–O70": 2.12, "O137–H246": 0.97, "Si161–F247": 1.6}, "broken_bonds_angstrom": {"Zn42–O137": 3.02, "Zn59–O109": 2.61}}]}}, "charges_tried_and_not_held_with_the_passivant": {"r²SCAN": {"0": "an electron lay in the stack's own empty states, wholly or in part"}}, "run_times": ["r²SCAN relaxation in our DFT code, 32 runs (244 to 246 atoms): 64 to 521 s each on 16 vCPUs (AMD EPYC, AMD EPYC 9755, AMD EPYC 9R45, Intel Xeon, Intel Xeon 6975P-C).", "search of the defect's forms with the learned potential PET-MAD, 4 runs (244 to 246 atoms): 235 to 824 s each on 16 vCPUs (AMD EPYC, Intel Xeon).", "r²SCAN single point with a search for lower states in our DFT code, 5 runs (244 to 246 atoms): 119 to 246 s each on 16 vCPUs (AMD EPYC).", "r²SCAN rough single points on the proposed forms in our DFT code, 9 runs (244 to 246 atoms): 30 to 119 s each on 16 vCPUs (AMD EPYC, Intel Xeon).", "relaxations with a learned potential, and not DFT, 8 runs (244 to 246 atoms): 6 to 22 s each on one shared H100.", "HSE06 relaxation in our DFT code, 2 runs (245 to 246 atoms): 432 to 499 s each on 16 vCPUs (AMD EPYC).", "HSE06 single point with a search for lower states in our DFT code, 2 runs (244 to 245 atoms): 36 to 54 s each on one H200.", "HSE06 relaxation in our DFT code, 2 runs (244 atoms): 22 to 33 s each on one H200.", "HSE06 relaxation in our DFT code (244 atoms): 18 s on one H100.", "HSE06 single point with a search for lower states in our DFT code, 2 runs (244 atoms): 37 to 38 s each on one H100.", "HISS single point with a search for lower states in our DFT code, 3 runs (244 to 246 atoms): 54 to 57 s each on one H100.", "HISS single point with a search for lower states in our DFT code, 2 runs (244 to 245 atoms): 61 s each on one H200.", "TASK single point with a search for lower states in our DFT code, 4 runs (244 to 245 atoms): 170 to 252 s each on 16 vCPUs (AMD EPYC).", "HSE06 single point with a search for lower states in our DFT code (246 atoms): 1,151 s on 32 vCPUs (AMD EPYC 9755).", "r²SCAN displacements of hydrogen in our DFT code (246 atoms): 530 s on 16 vCPUs (Intel Xeon)."]}